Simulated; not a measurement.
{"formula": "Sc5NiCu4", "space_group": "P4/mmm", "property": "electric field gradients and quadrupole couplings", "method": {"name": "r²SCAN", "program": "dft", "known_error": "In our tests on 74 crystals, 83 quadrupole couplings of various elements lay typically 10% from the measured ones, and within 25% four times in five, though small ones can be far off."}, "caution": "Some of these results are doubtful; see the notes after them.", "values": {"sites": null}, "structure": {"cell": {"a": 3.216, "c": 16.119}, "sites": [["Sc", "1a", 0, 0, 0], ["Sc", "2g", 0, 0, 0.202], ["Sc", "2g", 0, 0, 0.4047], ["Ni", "1d", 0.5, 0.5, 0.5], ["Cu", "2h", 0.5, 0.5, 0.0998], ["Cu", "2h", 0.5, 0.5, 0.3037]], "relaxed_in": "r²SCAN", "starting_structure": "a calculated one from the Open Quantum Materials Database"}, "ground_state": {"method": "r²SCAN", "program": "dft", "energy_above_hull_meV_per_atom": 2, "magnetic_order": "none"}, "notes_on_the_results": {"notes": ["The gradients are for atoms at rest. Vzz is the tensor's principal value of largest size, in 10²¹ V/m², and η its asymmetry. C_Q is the size of eQVzz/h, for ⁶³Cu, which has spin 3/2 and Q = −220 mb (Stone, IAEA, INDC(NDS)-0833, 2021). A site's number counts its element's sites in the structure's order. None is given as a value, since a gradient at Cu didn't settle.", "The gradient at Cu1 didn't settle, since its Vzz of about −0.15 changes by 0.08 on a coarser mesh of k-points.", "At Cu2, Vzz = −0.039 along c and η = 0, so ⁶³Cu has C_Q = 0.207 MHz and its NQR line at 0.104 MHz. A coarser mesh of k-points changes it by 24%.", "By Löwdin's projections, Cu2's d orbitals hold 9.69 electrons, and dxy + dx²−y² − (dxz + dyz)/2 − dz² is 0.00, with z along the axis of Vzz. These counts move charge from anions to cations, so they compare only between sites with like neighbours, and to about 0.03 electron. A positive imbalance makes Vzz more positive, but uneven p orbitals, which aren't counted, often outweigh it.", "Vzz at other sites: Sc1 +0.12, Sc2 −0.39, Sc3 +0.32, Ni +0.04. Vzz at Ni is unsure, since it changes much with the k-points.", "At another element's site that isn't called unsure, a coarser mesh of k-points may change the gradient by up to a quarter, or by 0.04 × 10²¹ V/m² where it is small."]}, "run_times": {"this_property": ["r²SCAN single point with electric field gradients, 2 runs (10 atoms): 13 s (1,176 k-points) and 26 s (2,400 k-points) on 16 vCPUs (AMD EPYC).", "r²SCAN single point (10 atoms, 512 k-points): 29 s on 4 vCPUs (AMD EPYC).", "Together these used 12 vCPU-minutes."]}}